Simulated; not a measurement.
{"series": "Ions by the loss of Cl from HfCl₄₋ₙ(OMe)ₙ, in the gas", "what_changes": "the number of Cl ligands that OMe replaces, n", "about": "These values are gathered from the members' own records, and the series may have further members that aren't given here. A pair of members is compared in the methods that have both. The methods disagree on it if two put it in opposite orders, each by more than any stated margin, and it's otherwise too close to tell if one is within that margin. Signs are counted likewise. A percentage is null where the mean size is within the margin. Agreement between methods doesn't show that they're right.", "quantities": [{"quantity": "the threshold at 0 K of dissociative attachment, with the electron on what is lost, in eV", "methods_and_checks": ["A threshold is the least energy that an electron has to bring for the parts at rest, with no barrier or resonance calculated, and a negative one means that the step gives out energy. Single points in PySCF, in a triple-zeta basis with diffuse functions (quadruple zeta for CCSD(T)), on ωB97X-D3(BJ) structures, with a shared spin–orbit shift and, unless the value is vertical, zero-point energy. A member may never have been made. Each ion has the lowest form that any start reached. Other isomers weren't searched for, and may lie lower. Thresholds of attachment aren't checked against measurements."], "members": [{"member": "e⁻ + HfCl4 → HfCl3 + Cl⁻", "ωB97M-V": 1.64, "PBE0-D3(BJ)": 1.66, "r²SCAN-D4": 1.67, "B2GP-PLYP-D3(BJ)": 1.74, "CCSD(T)": 1.67}, {"member": "e⁻ + HfCl3(OMe) → HfCl2(OMe) + Cl⁻", "ωB97M-V": 1.72, "PBE0-D3(BJ)": 1.72, "r²SCAN-D4": 1.72, "B2GP-PLYP-D3(BJ)": 1.81, "CCSD(T)": 1.75}, {"member": "e⁻ + HfCl2(OMe)2 → HfCl(OMe)2 + Cl⁻", "ωB97M-V": 1.77, "PBE0-D3(BJ)": 1.75, "r²SCAN-D4": 1.75, "B2GP-PLYP-D3(BJ)": 1.85, "CCSD(T)": 1.8}, {"member": "e⁻ + HfCl(OMe)3 → Hf(OMe)3 + Cl⁻", "ωB97M-V": 1.86, "PBE0-D3(BJ)": 1.82, "r²SCAN-D4": 1.81, "B2GP-PLYP-D3(BJ)": 1.93}], "agreement": {"margin": 0.05, "all methods": {"on_each_member's_sign": {"agree": 4, "disagree": 0}, "on_each_pair's_order": {"agree": 4, "disagree": 0, "too_close_to_tell": 2}}, "PBE0-D3(BJ) against ωB97M-V": {"on_each_member's_sign": {"agree": 4, "disagree": 0}, "on_each_pair's_order": {"agree": 5, "disagree": 0, "too_close_to_tell": 1}, "mean_difference": -0.01, "mean_absolute_difference_as_percent_of_the_mean_size": 1.1, "mean_absolute_difference_in_changes_between_members_as_percent_of_their_mean_size": 28.2}, "r²SCAN-D4 against ωB97M-V": {"on_each_member's_sign": {"agree": 4, "disagree": 0}, "on_each_pair's_order": {"agree": 4, "disagree": 0, "too_close_to_tell": 2}, "mean_difference": -0.01, "mean_absolute_difference_as_percent_of_the_mean_size": 1.4, "mean_absolute_difference_in_changes_between_members_as_percent_of_their_mean_size": 36.6}, "B2GP-PLYP-D3(BJ) against ωB97M-V": {"on_each_member's_sign": {"agree": 4, "disagree": 0}, "on_each_pair's_order": {"agree": 5, "disagree": 0, "too_close_to_tell": 1}, "mean_difference": 0.085, "mean_absolute_difference_as_percent_of_the_mean_size": 4.9, "mean_absolute_difference_in_changes_between_members_as_percent_of_their_mean_size": 14.1}, "CCSD(T) against ωB97M-V": {"on_each_member's_sign": {"agree": 3, "disagree": 0}, "on_each_pair's_order": {"agree": 2, "disagree": 0, "too_close_to_tell": 1}, "mean_difference": 0.03, "mean_absolute_difference_as_percent_of_the_mean_size": 1.8, "mean_absolute_difference_in_changes_between_members_as_percent_of_their_mean_size": 0.0}}}, {"quantity": "the threshold at 0 K of dissociative ionisation, in eV", "methods_and_checks": ["A threshold is the least energy that an electron has to bring for the parts at rest, with no barrier or resonance calculated, and a negative one means that the step gives out energy. Single points in PySCF, in a triple-zeta basis with diffuse functions (quadruple zeta for CCSD(T)), on ωB97X-D3(BJ) structures, with a shared spin–orbit shift and, unless the value is vertical, zero-point energy. A member may never have been made. Each ion has the lowest form that any start reached. Other isomers weren't searched for, and may lie lower. The check that follows covers only the members that are marked as within it. On 16 measured thresholds of dissociative ionisation (of halomethanes, three hydrides and three carbonyls), ωB97M-V is off by a mean of 0.25 eV (2.1%), which passes the limit of 3% that was set beforehand, as do its trends."], "members": [{"member": "e⁻ + HfCl4 → HfCl3⁺ + Cl + 2 e⁻", "ωB97M-V": 13.0, "PBE0-D3(BJ)": 12.93, "r²SCAN-D4": 13.02, "B2GP-PLYP-D3(BJ)": 13.01, "CCSD(T)": 13.0}, {"member": "e⁻ + HfCl3(OMe) → HfCl2(OMe)⁺ + Cl + 2 e⁻", "ωB97M-V": 12.42, "PBE0-D3(BJ)": 12.34, "r²SCAN-D4": 12.42, "B2GP-PLYP-D3(BJ)": 12.41, "CCSD(T)": 12.41}, {"member": "e⁻ + HfCl2(OMe)2 → HfCl(OMe)2⁺ + Cl + 2 e⁻", "ωB97M-V": 11.86, "PBE0-D3(BJ)": 11.79, "r²SCAN-D4": 11.85, "B2GP-PLYP-D3(BJ)": 11.82, "CCSD(T)": 11.85}, {"member": "e⁻ + HfCl(OMe)3 → Hf(OMe)3⁺ + Cl + 2 e⁻", "ωB97M-V": 11.38, "PBE0-D3(BJ)": 11.31, "r²SCAN-D4": 11.37, "B2GP-PLYP-D3(BJ)": 11.34}], "agreement": {"margin": 0.05, "all methods": {"on_each_member's_sign": {"agree": 4, "disagree": 0}, "on_each_pair's_order": {"agree": 6, "disagree": 0}}, "PBE0-D3(BJ) against ωB97M-V": {"on_each_member's_sign": {"agree": 4, "disagree": 0}, "on_each_pair's_order": {"agree": 6, "disagree": 0}, "mean_difference": -0.0725, "mean_absolute_difference_as_percent_of_the_mean_size": 0.6, "mean_absolute_difference_in_changes_between_members_as_percent_of_their_mean_size": 0.6}, "r²SCAN-D4 against ωB97M-V": {"on_each_member's_sign": {"agree": 4, "disagree": 0}, "on_each_pair's_order": {"agree": 6, "disagree": 0}, "mean_difference": 0.0, "mean_absolute_difference_as_percent_of_the_mean_size": 0.1, "mean_absolute_difference_in_changes_between_members_as_percent_of_their_mean_size": 1.8}, "B2GP-PLYP-D3(BJ) against ωB97M-V": {"on_each_member's_sign": {"agree": 4, "disagree": 0}, "on_each_pair's_order": {"agree": 6, "disagree": 0}, "mean_difference": -0.02, "mean_absolute_difference_as_percent_of_the_mean_size": 0.2, "mean_absolute_difference_in_changes_between_members_as_percent_of_their_mean_size": 3.3}, "CCSD(T) against ωB97M-V": {"on_each_member's_sign": {"agree": 3, "disagree": 0}, "on_each_pair's_order": {"agree": 3, "disagree": 0}, "mean_difference": -0.00667, "mean_absolute_difference_as_percent_of_the_mean_size": 0.1, "mean_absolute_difference_in_changes_between_members_as_percent_of_their_mean_size": 0.9}}}, {"quantity": "the threshold at 0 K of dissociative attachment, with the electron on what remains, in eV", "methods_and_checks": ["A threshold is the least energy that an electron has to bring for the parts at rest, with no barrier or resonance calculated, and a negative one means that the step gives out energy. Single points in PySCF, in a triple-zeta basis with diffuse functions (quadruple zeta for CCSD(T)), on ωB97X-D3(BJ) structures, with a shared spin–orbit shift and, unless the value is vertical, zero-point energy. A member may never have been made. Each ion has the lowest form that any start reached. Other isomers weren't searched for, and may lie lower. Thresholds of attachment aren't checked against measurements."], "members": [{"member": "e⁻ + HfCl4 → HfCl3⁻ + Cl", "ωB97M-V": 3.89, "PBE0-D3(BJ)": 3.98, "r²SCAN-D4": 4.14, "B2GP-PLYP-D3(BJ)": 3.92, "CCSD(T)": 3.75}, {"member": "e⁻ + HfCl3(OMe) → HfCl2(OMe)⁻ + Cl", "ωB97M-V": 4.36, "PBE0-D3(BJ)": 4.4, "r²SCAN-D4": 4.54, "B2GP-PLYP-D3(BJ)": 4.37, "CCSD(T)": 4.2}, {"member": "e⁻ + HfCl2(OMe)2 → HfCl(OMe)2⁻ + Cl", "ωB97M-V": 4.74, "PBE0-D3(BJ)": 4.74, "r²SCAN-D4": 4.86, "B2GP-PLYP-D3(BJ)": 4.72, "CCSD(T)": 4.57}, {"member": "e⁻ + HfCl(OMe)3 → Hf(OMe)3⁻ + Cl", "ωB97M-V": 5.11, "PBE0-D3(BJ)": 5.05, "r²SCAN-D4": 5.16, "B2GP-PLYP-D3(BJ)": 5.07}], "agreement": {"margin": 0.05, "all methods": {"on_each_member's_sign": {"agree": 4, "disagree": 0}, "on_each_pair's_order": {"agree": 6, "disagree": 0}}, "PBE0-D3(BJ) against ωB97M-V": {"on_each_member's_sign": {"agree": 4, "disagree": 0}, "on_each_pair's_order": {"agree": 6, "disagree": 0}, "mean_difference": 0.0175, "mean_absolute_difference_as_percent_of_the_mean_size": 1.0, "mean_absolute_difference_in_changes_between_members_as_percent_of_their_mean_size": 12.1}, "r²SCAN-D4 against ωB97M-V": {"on_each_member's_sign": {"agree": 4, "disagree": 0}, "on_each_pair's_order": {"agree": 6, "disagree": 0}, "mean_difference": 0.15, "mean_absolute_difference_as_percent_of_the_mean_size": 3.3, "mean_absolute_difference_in_changes_between_members_as_percent_of_their_mean_size": 16.3}, "B2GP-PLYP-D3(BJ) against ωB97M-V": {"on_each_member's_sign": {"agree": 4, "disagree": 0}, "on_each_pair's_order": {"agree": 6, "disagree": 0}, "mean_difference": -0.005, "mean_absolute_difference_as_percent_of_the_mean_size": 0.6, "mean_absolute_difference_in_changes_between_members_as_percent_of_their_mean_size": 5.9}, "CCSD(T) against ωB97M-V": {"on_each_member's_sign": {"agree": 3, "disagree": 0}, "on_each_pair's_order": {"agree": 3, "disagree": 0}, "mean_difference": -0.157, "mean_absolute_difference_as_percent_of_the_mean_size": 3.6, "mean_absolute_difference_in_changes_between_members_as_percent_of_their_mean_size": 3.5}}}]}